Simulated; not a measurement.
{"formula": "CaY12Co6", "space_group": "Im-3", "property": "orbital make-up of the electronic states", "method": {"name": "r²SCAN, with Löwdin's projections of the states", "program": "our DFT code", "known_error": "In our tests on 61 crystals, our DFT code and VASP agreed within 0.05 eV on a centre and 1 point on a share nine times in ten, but another choice of orbitals often changes a share by 10 to 60% of itself, and typically moves a centre by 0.1 eV, or by 0.3 for an early metal's d and 0.7 for a metal's p."}, "notes": ["Our DFT code projects the states on free atoms' orbitals, made orthogonal by Löwdin's method, and our own script averages over energy, so counts and shares are approximate.", "A shell's centre is the mean energy of the middle 80% of its filled states, over all its element's atoms, and its marks are the means around their 10% and 90% points. Its count includes its share of the bonds, so a formally empty shell has one too.", "Energies are from the Fermi level, and states are counted down to −12 eV, or −17 for Y 4d. A shell may have gaps between its marks, so its centre is a mean and needn't be a level. Weight in a distant band can pull a mark far out, and the centre too.", "Densities of states are of both spins, and are converged to about 5%, except beside narrow peaks and in dips. Those at the Fermi level are averaged over about 0.1 eV, so beside a steep edge they take in its tail.", "The rest of the states lies in shells that aren't named, such as most elements' outer s, or in no orbital, as between the atoms. Most metals' empty p shells aren't projected on, so their neighbours' counts and shares take in part of that weight.", "The empty d shell of Ca is projected on for the shares, and not for the counts.", "The d shells of Ca and Y are wide enough to take in part of the neighbours' states, so their weight in the filled states and at the Fermi level can be too high.", "The remaining notes are on the crystal's structure and ground state.", "r²SCAN puts the magnetic metals Cr, Fe and Co too low in energy beside many of their compounds, so one that has been made can seem unstable, most of all where that element is among its competing phases.", "r²SCAN can give a metal moments that are too large, or that the real one lacks, and can choose the wrong order."], "values": {"filled_shells": {"Y 4d": {"electrons_per_atom": 2.1, "centre_eV": -1.44, "lower_mark_eV": -2.9, "upper_mark_eV": -0.3}, "Co 3d": {"electrons_per_atom": 7.9, "centre_eV": -1.81, "lower_mark_eV": -3.0, "upper_mark_eV": -0.7}}, "states_at_the_fermi_level_per_eV_per_atom": 0.66, "mean_states_per_eV_per_atom_in_ranges_from_the_fermi_level": {"−1.5 to 0 eV": 1.22, "−0.3 to 0 eV": 0.76, "0 to 0.3 eV": 0.85, "0 to 1.5 eV": 1.21}, "shares_at_the_fermi_level_percent": {"Y 4d": 60, "Co 3d": 22, "Ca 3d": 2, "the rest": 16}, "states_at_the_fermi_level_per_eV_per_atom_of_its_element": {"Ca 3d": 0.3, "Y 4d": 0.63, "Co 3d": 0.46}}, "structure": {"cell": {"a": 9.928}, "sites": [["Ca", "2a", 0, 0, 0], ["Y", "24g", 0, 0.1931, 0.3132], ["Co", "12e", 0.1099, 0, 0.5]], "relaxed_in": "r²SCAN", "starting_structure": "a calculated one from the Alexandria database"}, "ground_state": {"method": "r²SCAN", "program": "our DFT code", "energy_above_hull_meV_per_atom": 63, "magnetic_order": "ferrimagnetic"}, "notes_on_the_results": {"notes": ["Within 1.5 eV of the Fermi level the density of states, per eV and atom and averaged over about 0.1 eV, is highest (1.92) at the lower end of that range. Within 1.5 eV of the Fermi level it is lowest (0.66) at the Fermi level."]}, "run_times": {"this_property": ["Our DFT code, r²SCAN single point with density of states, 2 runs (19 atoms, 5×5×5 k-mesh, 10×10×10 k-mesh for the density of states, spin-polarised): 82 s to 2.3 min each on 16 vCPUs (Intel Xeon).", "Of these, the runs added for the analysis of the shells (methods run: r²SCAN) used 22 vCPU-minutes.", "Of these, the runs added for the analysis of the Fermi level (methods run: r²SCAN) used 37 vCPU-minutes.", "A calculation may also rest on runs that weren't added for it."]}}